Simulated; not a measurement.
{"formula": "Ca3RhIn3Sn2", "space_group": "P-62m", "property": "orbital make-up of the electronic states", "method": {"name": "r²SCAN, with Löwdin's projections of the states", "program": "our DFT code", "known_error": "In our tests on 61 crystals, our DFT code and VASP agreed within 0.05 eV on a centre and 1 point on a share nine times in ten, but another choice of orbitals often changes a share by 10 to 60% of itself, and typically moves a centre by 0.1 eV, or by 0.3 for an early metal's d and 0.7 for a metal's p."}, "notes": ["Our DFT code projects the states on free atoms' orbitals, made orthogonal by Löwdin's method, and our own script averages over energy, so counts and shares are approximate.", "A shell's centre is the mean energy of the middle 80% of its filled states, over all its element's atoms, and its marks are the means around their 10% and 90% points. Its count includes its share of the bonds, so a formally empty shell has one too.", "Energies are from the Fermi level, and states are counted down to −12 eV, or −17 for In 5s, In 5p, Sn 5s and Sn 5p. A shell may have gaps between its marks, so its centre is a mean and needn't be a level. Weight in a distant band can pull a mark far out, and the centre too.", "Densities of states are of both spins, and are converged to about 5%, except beside narrow peaks and in dips. Those at the Fermi level are averaged over about 0.1 eV, so beside a steep edge they take in its tail.", "The rest of the states lies in shells that aren't named, such as most elements' outer s, or in no orbital, as between the atoms. Most metals' empty p shells aren't projected on, so their neighbours' counts and shares take in part of that weight.", "The empty d shell of Ca is projected on for the shares, and not for the counts.", "The d shell of Ca is wide enough to take in part of the neighbours' states, so its weight at the Fermi level can be too high.", "These states are calculated without spin–orbit coupling, which would split In 5p and Sn 5p."], "values": {"filled_shells": {"Rh 4d": {"electrons_per_atom": 8.6, "centre_eV": -1.7, "lower_mark_eV": -2.9, "upper_mark_eV": -0.9}, "In 5s": {"electrons_per_atom": 1.2, "centre_eV": -5.62, "lower_mark_eV": -8.4, "upper_mark_eV": -1.9}, "In 5p": {"electrons_per_atom": 2.3, "centre_eV": -2.73, "lower_mark_eV": -7.1, "upper_mark_eV": -0.4}, "Sn 5s": {"electrons_per_atom": 1.5, "centre_eV": -7.2, "lower_mark_eV": -8.7, "upper_mark_eV": -3.2}, "Sn 5p": {"electrons_per_atom": 3.5, "centre_eV": -1.9, "lower_mark_eV": -5.0, "upper_mark_eV": -0.4}}, "states_at_the_fermi_level_per_eV_per_atom": 0.63, "mean_states_per_eV_per_atom_in_ranges_from_the_fermi_level": {"−1.5 to 0 eV": 0.74, "−0.3 to 0 eV": 0.7, "0 to 0.3 eV": 0.42, "0 to 1.5 eV": 0.29}, "shares_at_the_fermi_level_percent": {"In 5p": 33, "Ca 3d": 25, "Sn 5p": 20, "Rh 4d": 11, "In 5s": 5, "Sn 5s": 1, "the rest": 7}, "states_at_the_fermi_level_per_eV_per_atom_of_its_element": {"Ca 3d": 0.47, "Rh 4d": 0.6, "In 5s": 0.086, "In 5p": 0.63, "Sn 5s": 0.022, "Sn 5p": 0.55}}, "structure": {"cell": {"a": 7.595, "c": 4.517}, "sites": [["Ca", "3f", 0.4003, 0, 0], ["Rh", "1a", 0, 0, 0], ["In", "3g", 0.7677, 0, 0.5], ["Sn", "2d", "1/3", "2/3", 0.5]], "relaxed_in": "r²SCAN", "starting_structure": "a calculated one from the Alexandria database"}, "ground_state": {"method": "r²SCAN", "program": "our DFT code", "energy_above_hull_meV_per_atom": 30, "magnetic_order": "none"}, "notes_on_the_results": {"notes": ["Within 1.5 eV of the Fermi level the density of states, per eV and atom and averaged over about 0.1 eV, is highest (1.23) at −1.45 eV. It stays above half of that from −2.53 to −0.88 eV, which reaches beyond those 1.5 eV. Within 1.5 eV of the Fermi level it is lowest (0.11) at +0.70 eV."]}, "run_times": {"this_property": ["Our DFT code, r²SCAN single point with density of states, 2 runs (9 atoms, 288 k-points, 1,500-point k-mesh for the density of states): 24 to 25 s each on 16 vCPUs (AMD EPYC).", "Of these, the runs added for the analysis of the shells (methods run: r²SCAN) used 6.4 vCPU-minutes.", "Of these, the runs added for the analysis of the Fermi level (methods run: r²SCAN) used 6.7 vCPU-minutes.", "A calculation may also rest on runs that weren't added for it."]}}